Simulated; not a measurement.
{"formula": "CaCd5O6", "space_group": "C2/m", "property": "electric field gradients and quadrupole couplings", "method": {"name": "r²SCAN", "program": "dft", "known_error": "In our tests on 74 crystals, 83 quadrupole couplings of various elements lay typically 10% from the measured ones, and within 25% four times in five, though small ones can be far off."}, "notes": ["The gradients are for atoms at rest. Vzz is the tensor's principal value of largest size. A coupling is the size of eQVzz/h, for the isotope's tabulated quadrupole moment Q (Stone, IAEA, INDC(NDS)-0833, 2021). A site's number counts its element's sites in the structure's order.", "The remaining notes are on the crystal's structure and ground state.", "The gap of an oxide of Zn, Cd, In or tetravalent Sn in r²SCAN is often half the real one."], "values": {"sites": {"Ca": {"Vzz_1e21_V_per_m2": 0.16, "asymmetry": 0.41, "isotope": "43Ca", "quadrupole_coupling_size_MHz": 0.158, "highest_NQR_line_MHz": 0.033}, "Cd1": {"Vzz_1e21_V_per_m2": -2.18, "asymmetry": 0.1}, "Cd2": {"Vzz_1e21_V_per_m2": -0.48, "asymmetry": 0.37}, "Cd3": {"Vzz_1e21_V_per_m2": 1.08, "asymmetry": 0.15}, "O1": {"Vzz_1e21_V_per_m2": -2.79, "asymmetry": 0.1, "Vzz_axis": "along its bonds to Ca and Cd", "isotope": "17O", "quadrupole_coupling_size_MHz": 1.73, "highest_NQR_line_MHz": 0.517}, "O2": {"Vzz_1e21_V_per_m2": -2.87, "asymmetry": 0.05, "Vzz_axis": "along its bonds to Ca and Cd", "isotope": "17O", "quadrupole_coupling_size_MHz": 1.78, "highest_NQR_line_MHz": 0.532}}}, "structure": {"cell": {"a": 5.777, "b": 10.01, "c": 5.776, "beta": 109.4}, "sites": [["Ca", "2a", 0, 0, 0], ["Cd", "2d", 0, 0.5, 0.5], ["Cd", "4g", 0, 0.3336, 0], ["Cd", "4h", 0, 0.1685, 0.5], ["O", "4i", 0.2508, 0, 0.7475], ["O", "8j", 0.2492, 0.3325, 0.7509]], "relaxed_in": "r²SCAN", "starting_structure": "a calculated one from the Open Quantum Materials Database"}, "ground_state": {"method": "r²SCAN", "program": "dft", "energy_above_hull_meV_per_atom": 0, "magnetic_order": "none"}, "notes_on_the_results": {"notes": ["By Löwdin's projections, O1's p orbital along the axis of Vzz holds 1.78 electrons, and the two across it 1.74 each on average; O2's p orbital along the axis of Vzz holds 1.78 electrons, and the two across it 1.74 each on average. These counts move charge from anions to cations, so they compare only between sites with like neighbours, and to about 0.03 electron. In our tests an imbalance of under 0.2 electron followed the gradient poorly."]}, "run_times": {"this_property": ["r²SCAN single point with electric field gradients (12 atoms, 294 k-points): 14 s on 4 vCPUs (AMD EPYC).", "r²SCAN single point (12 atoms, 294 k-points): 18 s on 4 vCPUs (AMD EPYC).", "Together these used 2.1 vCPU-minutes."]}}